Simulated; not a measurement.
{"formula": "Ni5Ir4Ga4", "space_group": "I4/m", "property": "electric field gradients and quadrupole couplings", "method": {"name": "r²SCAN", "program": "our DFT code", "known_error": "These runs use our DFT code's usual PAW data, as the ground state did."}, "notes": ["The gradients are for atoms at rest. Vzz is the tensor's principal value of largest size. A coupling is the size of eQVzz/h, for the isotope's tabulated quadrupole moment Q (Stone, IAEA, INDC(NDS)-0833, 2021). A site's number counts its element's sites in the structure's order.", "Spin–orbit coupling is left out, which can move the gradients at and beside Ir. In our tests it moved some heavy elements' by next to nothing, and Bi's in Bi₂Se₃ by over half.", "The gradients are those of the magnetic state, whose order, uneven filling of the orbitals or slight distortion can give a site a gradient or an asymmetry that the structure's symmetry forbids. Where it makes a site's atoms differ, the largest is given. An NQR line leaves out the hyperfine field of that order, which would split it."], "caution": "Some of these results are doubtful; see the notes after them.", "structure": {"cell": {"a": 9.32, "c": 3.797}, "sites": [["Ni", "2a", 0, 0, 0], ["Ni", "8h", 0.3171, 0.4577, 0], ["Ir", "8h", 0.0884, 0.6167, 0], ["Ga", "8h", 0.14, 0.221, 0]], "relaxed_in": "r²SCAN", "starting_structure": "a calculated one from the Alexandria database"}, "values": {"sites": {"Ni1": {"Vzz_1e21_V_per_m2": -4.04, "asymmetry": 0.0, "isotope": "61Ni", "quadrupole_coupling_size_MHz": 15.8, "highest_NQR_line_MHz": 7.92}, "Ni2": {"Vzz_1e21_V_per_m2": -0.86, "asymmetry": 0.5, "isotope": "61Ni", "quadrupole_coupling_size_MHz": 3.35, "highest_NQR_line_MHz": 1.74}, "Ir": {"Vzz_1e21_V_per_m2": 4.81, "asymmetry": 0.39, "Vzz_axis": "at right angles to c", "isotope": "191Ir", "quadrupole_coupling_size_MHz": 94.9, "highest_NQR_line_MHz": 48.7}, "Ga": {"Vzz_1e21_V_per_m2": -4.81, "asymmetry": 0.69, "isotope": "69Ga", "quadrupole_coupling_size_MHz": 19.9, "highest_NQR_line_MHz": 10.7}}}, "ground_state": {"method": "r²SCAN", "program": "our DFT code", "energy_above_hull_meV_per_atom": 49, "magnetic_order": "ferromagnetic"}, "notes_on_the_results": {"notes": ["By Löwdin's projections in our DFT code, Ir's d orbitals hold 8.04 electrons, and dxy + dx²−y² − (dxz + dyz)/2 − dz² is +0.01, with z along the axis of Vzz. These counts move charge from anions to cations, so they compare only between sites with like neighbours, and to about 0.03 electron. A positive imbalance makes Vzz more positive, but uneven p orbitals, which aren't counted, often outweigh it.", "The gradient at Ir is less sure than the known error says.", "The gradient at Ni1 and Ni2 is less sure than the known error says. In our repeats of gradients over 0.3 × 10²¹ V/m² that passed our other checks, our DFT code's and VASP's sizes differed by over a quarter at 17 of 48 sites of Ni, against 4% of the sites of most other elements.", "At Ni1, Ni2 and Ga, a coarser mesh of k-points may change the gradient by up to a quarter, or by 0.04 × 10²¹ V/m² where it is small.", "The remaining notes are on the crystal's structure and ground state.", "DFT often gives a metal weak moments that the real one lacks, so this one's may not be real."]}, "run_times": {"this_property": ["Our DFT code, r²SCAN single point with electric field gradients (13 atoms, 1,296 k-points, spin-polarised): 76 s on 16 vCPUs (Intel Xeon).", "Our DFT code, r²SCAN single point with electric field gradients on a coarser k-mesh as a check (13 atoms, 648 k-points, spin-polarised): 50 s on 16 vCPUs (Intel Xeon).", "Our DFT code, r²SCAN single point (13 atoms, 648 k-points, spin-polarised): 72 s on 16 vCPUs (Intel Xeon).", "Together these used 53 vCPU-minutes."]}}